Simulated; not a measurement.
{"formula": "ZrNb2Al", "space_group": "P4/mmm", "property": "electric field gradients and quadrupole couplings", "method": {"name": "r²SCAN", "program": "dft", "known_error": "In our tests on 74 crystals, 83 quadrupole couplings of various elements lay typically 10% from the measured ones, and within 25% four times in five, though small ones can be far off."}, "notes": ["The gradients are for atoms at rest. Vzz is the tensor's principal value of largest size. A coupling is the size of eQVzz/h, for the isotope's tabulated quadrupole moment Q (Stone, IAEA, INDC(NDS)-0833, 2021)."], "caution": "Some of these results are doubtful; see the notes after them.", "structure": {"cell": {"a": 4.017, "c": 4.615}, "sites": [["Zr", "1a", 0, 0, 0], ["Nb", "2e", 0, 0.5, 0.5], ["Al", "1c", 0.5, 0.5, 0]], "relaxed_in": "r²SCAN", "starting_structure": "a calculated one from the Alexandria database"}, "values": {"sites": {"Zr": {"Vzz_1e21_V_per_m2": -7.21, "asymmetry": 0.0, "isotope": "91Zr", "quadrupole_coupling_size_MHz": 30.7, "highest_NQR_line_MHz": 9.21}, "Nb": {"Vzz_1e21_V_per_m2": -4.61, "asymmetry": 0.27, "isotope": "93Nb", "quadrupole_coupling_size_MHz": 35.7, "highest_NQR_line_MHz": 5.91}, "Al": {"Vzz_1e21_V_per_m2": -0.37, "asymmetry": 0.0, "Vzz_axis": "along c", "isotope": "27Al", "quadrupole_coupling_size_MHz": 1.33, "highest_NQR_line_MHz": 0.398}}}, "ground_state": {"method": "r²SCAN", "program": "dft", "energy_above_hull_meV_per_atom": 95, "magnetic_order": "none"}, "notes_on_the_results": {"notes": ["By Löwdin's projections, Al's p orbital along the axis of Vzz holds 0.90 electrons, and the two across it 0.81 each on average. These counts move charge from anions to cations, so they compare only between sites with like neighbours, and to about 0.03 electron. In our tests an imbalance of under 0.2 electron followed the gradient poorly.", "At Zr and Nb, a coarser mesh of k-points may change the gradient by up to a quarter, or by 0.04 × 10²¹ V/m² where it is small."]}, "run_times": {"this_property": ["r²SCAN single point with electric field gradients (4 atoms, 13,328 k-points): 15 s on 16 vCPUs (Intel Xeon).", "r²SCAN single point with electric field gradients (4 atoms, 5,200 k-points): 30 s on 4 vCPUs (Intel Xeon).", "r²SCAN single point (4 atoms, 2,880 k-points): 13 s on 4 vCPUs (Intel Xeon).", "Together these used 6.9 vCPU-minutes."]}}